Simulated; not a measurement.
{"formula": "BaCaAgBi", "space_group": "F-43m", "property": "relaxed structure and formation energy", "method": {"name": "r²SCAN+rVV10", "program": "our DFT code"}, "notes": ["A learned potential took the relaxation's first steps, and DFT finished it. No distortion of lower symmetry was looked for, except any that an order of spins or orbitals brings, so the crystal may be unstable against one.", "The values with spin–orbit coupling rest on a further run, with no atom moved. All the others leave it out.", "The hull is built from a list of measured and predicted phases of these elements, in the same method. Most of those were relaxed by a learned potential and then loosely by DFT, which in a few left the potential's cell as it was.", "In our tests the cohesive energies of 22 transition metals missed by 0.4 eV per atom on average, and a compound carries its elements' errors in proportion.", "Without spin–orbit coupling, which lowers free atoms of Tl, Pb, Bi and Po, the cohesive energy is too high.", "The formation energy is relative to bcc Ba, fcc Ca, fcc Ag and rhombohedral Bi.", "Our list of phases has no other structure of this formula, so none was compared.", "Its two gaps alone don't show whether spin–orbit coupling has inverted the bands."], "caution": "Some of these results are doubtful; see the notes after them.", "values": {"formation_energy_eV_per_atom": -0.69, "energy_above_hull_meV_per_atom": 130, "cohesive_energy_eV_per_atom": 3.23, "band_gap_eV": 0.14, "gap_is_direct": false, "least_direct_gap_eV": 0.64, "density_g_per_cm3": 6.41, "volume_Å3_per_atom": 32.03, "magnetic_order": "none", "formation_energy_with_spin_orbit_eV_per_atom": -0.682, "band_gap_with_spin_orbit_eV": 0.09, "least_direct_gap_with_spin_orbit_eV": 0.54, "dimensions_of_bonding": 3, "is_polar": false, "nearest_neighbours_Å": {"Ba–Bi": 3.47, "Ca–Ag": 3.47}, "neighbours": {"Ba": "4 Bi at 3.47 Å, 4 Ag at 3.47 Å and 6 Ca at 4.00 Å", "Ca": "4 Ag at 3.47 Å, 4 Bi at 3.47 Å and 6 Ba at 4.00 Å", "Ag": "4 Ca at 3.47 Å and 4 Ba at 3.47 Å", "Bi": "4 Ba at 3.47 Å and 4 Ca at 3.47 Å"}, "lowest_mixture_of_other_formulas": [{"formula": "BaCa2Bi2", "space_group": "P-3m1", "share_of_atoms": 0.357, "formation_energy_eV_per_atom": -1.133, "structure_is_by_analogy": true}, {"formula": "Ba5Bi3", "space_group": "P6_3/mcm", "share_of_atoms": 0.286, "formation_energy_eV_per_atom": -1.155, "structure_is_from": "the Materials Project"}, {"formula": "CaAg2", "space_group": "Imma", "share_of_atoms": 0.25, "formation_energy_eV_per_atom": -0.254, "structure_is_from": "the Materials Project"}, {"formula": "Ca2Ag7", "space_group": "Cmcm", "share_of_atoms": 0.107, "formation_energy_eV_per_atom": -0.203, "structure_is_from": "the Materials Project"}], "energy_above_that_mixture_meV_per_atom": 130}, "structure": {"cell": {"a": 8.002}, "sites": [["Ba", "4a", 0, 0, 0], ["Ca", "4b", 0.5, 0.5, 0.5], ["Ag", "4c", 0.25, 0.25, 0.25], ["Bi", "4d", 0.75, 0.75, 0.75]], "relaxed_in": "r²SCAN+rVV10", "before_relaxation": {"source": "a calculated one from the Alexandria database", "space_group": "F-43m", "cell": {"a": 8.114}, "sites": [["Ba", "4a", 0, 0, 0], ["Ca", "4b", 0.5, 0.5, 0.5], ["Ag", "4c", 0.25, 0.25, 0.25], ["Bi", "4d", 0.75, 0.75, 0.75]]}}, "repeats": [{"of": "relaxation and ground state", "report": ["VASP relaxed BaCaAgBi again in r²SCAN+rVV10, from our DFT code's structure but with its own starting spins, with VASP's own PAW files and energies of the elements. Our DFT code's values are in brackets.", "It has space group F-43m, with a = 8.011 Å (8.002 Å).", "Formation energy: −0.690 eV per atom (−0.690).", "Volume: 32.13 Å³ per atom (32.03).", "Gap: 0.14 eV (0.14)."], "run_times": {"this_calculation": ["The learned potential PET-OMat, finite-difference Hessian to precondition DFT's relaxation (4 atoms): 8 s on 4 vCPUs (AMD EPYC)."]}}], "notes_on_the_results": {"notes": ["With a gap as narrow as this crystal's, r²SCAN+rVV10 can put the wrong valley lowest, as it does in Ge.", "No moments survive from a start with parallel spins.", "The band gap is indirect, from L to a point near k = (0.4, 0.01, 0). The least direct gap lies at a point near k = (0.52, 0.47, 0.47). Here k is in the reciprocal axes of the conventional cell.", "In r²SCAN+rVV10, a gap as narrow as this crystal's is often half the real one, or less."], "on_the_method": {"known_error": "On compounds with a large volume per atom in our tests, it missed measured formation enthalpies by 0.06 eV per atom and volumes by 1.7% on average. Its competing phases and elements may have used any of our builds. Put on one zero, their energies agreed within 0.13 meV per atom in nine of ten, but about one magnetic run in fifty ended in another state."}}, "run_times": {"relaxation_and_ground_state": ["The learned potential PET-MAD, first guess at the structure, which DFT may not use (4 atoms): 15 s on 4 vCPUs (AMD EPYC).", "Our DFT code, r²SCAN+rVV10 single point, 6 runs (4 atoms): from 6 s (5×5×5 k-mesh, light settings) to 9 s (8×8×8 k-mesh) on 4 vCPUs (AMD EPYC), summing to 43 s.", "Our DFT code, r²SCAN+rVV10 relaxation (4 atoms, 5×5×5 k-mesh, 4 steps): 10 s on 4 vCPUs (AMD EPYC).", "Our DFT code, r²SCAN+rVV10 single point with band energies, 6 runs (4 atoms, 6×6×6 k-mesh): from 8 s (bands at 18 k-points) to 11 s (bands at 44 k-points) on 4 vCPUs (AMD EPYC), summing to 58 s.", "Our DFT code, r²SCAN+rVV10+SOC single point with band energies (4 atoms, 5×5×5 k-mesh, bands at 12 k-points): 12 s on 4 vCPUs (AMD EPYC).", "Our DFT code, r²SCAN+rVV10+SOC single point with band energies (4 atoms, 5×5×5 k-mesh, with a search for the band edges over many further k-points): 11 s on 16 vCPUs (AMD EPYC).", "Together these used 12 vCPU-minutes."]}}